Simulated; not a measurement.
{"formula": "NbGe2", "space_group": "P6_222", "property": "dilute substitutional solute", "of": {"solute": "C", "on_the_site_of": "Ge"}, "method": {"name": "r²SCAN supercell, relaxed in a fixed cell and corrected for its strain", "program": "dft", "known_error": "In pure non-magnetic metals, plain r²SCAN missed 22 measured heats of solution by 0.13 eV on average and up to 0.5, 32 changes of volume by 0.6 Å³ and up to 3.8, with transition metals' the worst, and 18 bindings with a vacancy by 0.07 eV and up to 0.2, and all three heats at saturation were 0.3 to 0.7 eV too high; no compound was checked."}, "notes": ["One atom of C took the place of one of Ge in a supercell of 72 atoms that repeats every 10.0 Å, and the atoms were relaxed in the fixed cell."], "values": {"replaces": "Ge", "heat_of_solution_from_its_element_eV": 3.35, "chemical_potential_of_the_replaced_atom_for_that_heat_from_its_element_eV": -0.07, "heat_of_solution_at_saturation_eV": 3.94, "change_of_volume_Å3_per_solute_atom": -6.9}, "structure": {"cell": {"a": 4.979, "c": 6.776}, "sites": [["Nb", "3c", 0.5, 0, 0], ["Ge", "6i", 0.1633, 0.3266, 0]], "relaxed_in": "r²SCAN", "starting_structure": "a calculated one from the Materials Project"}, "ground_state": {"method": "r²SCAN", "program": "dft", "energy_above_hull_meV_per_atom": 0, "magnetic_order": "none"}, "notes_on_the_results": {"notes": ["Its heat of solution on Ge is 3.35 eV, counted from graphite (space group P6_3/mmc). That is for the growth of the host that favours the solute most, with a chemical potential, counted from the element at 0 K, of −0.07 eV for Ge, in equilibrium with solid Nb₅Ge₃ from Alexandria. At saturation the heat on Ge is 3.94 eV, with chemical potentials, counted from the elements at 0 K, of −0.52 eV for C and 0.00 eV for Ge, in equilibrium with elemental Ge and solid Nb₅Ge₃C from OQMD. That heat depends on how stable solid Nb₅Ge₃C really is, for which only a predicted structure was used. The higher the heat at saturation, the less dissolves there. The other elements' sites weren't calculated, and may be cheaper.", "Relaxing moves the nearest atoms: 5 Ge by 0.02 Å inwards on average; 5 Nb by up to 0.27 Å inwards. The C ends 0.39 Å off the site, and as nearest neighbours has 5 Nb at 2.33 to 3.06 Å and 7 Ge at 2.72 to 3.21 Å. By the cell's stress and the host's bulk modulus, each atom of C would shrink the crystal by 6.9 Å³, or 43% of a mean atom's volume. For the fixed cell's strain, 0.01 eV has been taken off its energy there. This state has no moments, and no run started with one on the solute.", "No site between the atoms was calculated, and C usually prefers one in a metal. The cell was relaxed again after the C had been pushed 0.3 Å off its place, so that no symmetry could hold it. That gained no more than 0.02 eV. A lower form may still have been missed. Zero-point motion and the entropy of vibrations are left out."]}, "run_times": {"this_property": ["Choice of a supercell: 3 s on 16 vCPUs (AMD EPYC).", "r²SCAN single point, 3 runs (9 atoms, 1,440 k-points): 25 to 30 s each on 4 vCPUs (AMD EPYC), summing to 81 s.", "r²SCAN single point, 2 runs (72 atoms): 1.8 min (18 k-points, spin-polarised) and 4.5 min (180 k-points) on 16 vCPUs (AMD EPYC).", "r²SCAN relaxation in a fixed cell, 3 runs (72 atoms, 18 k-points): from 61 s (4 steps) to 2.2 min (8 steps) on 16 vCPUs (AMD EPYC), summing to 4.5 min.", "Together these used 3.0 vCPU-hours.", "Its runs, timed or not, include those on the perfect crystal, but not any shared ones behind its elements' energies and its competing phases."]}}